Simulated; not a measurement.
{"formula": "La2Pd4Ga3Sn", "space_group": "P-4m2", "property": "Mössbauer parameters", "of": {"nucleus": "119Sn"}, "method": {"name": "r²SCAN", "program": "dft", "known_error": "In our tests its isomer shifts missed 27 measured ones by 0.12 mm/s on average, and its splittings were typically a quarter off, and too large for tin(II)."}, "notes": ["The parameters are for atoms at rest. Velocities are for the γ ray of 23.87 keV. The splitting has the sign of eQVzz, for the excited level's tabulated quadrupole moment Q of −132 mb (Stone, IAEA, INDC(NDS)-0833, 2021).", "The isomer shift is against CaSnO₃ or SnO₂, from the density at the nucleus by a straight line that is fitted to the measured shifts of 27 sites. How well it ranks similar crystals hasn't been tested.", "Spin–orbit coupling is left out, which can move the gradients at and beside Sn. In our tests it moved some heavy elements' by next to nothing, and Bi's in Bi₂Se₃ by over half."], "values": {"sites": {"Sn": {"isomer_shift_mm_per_s": 1.74, "quadrupole_splitting_mm_per_s": 0.91, "Vzz_1e21_V_per_m2": -11.0, "asymmetry": 0, "Vzz_axis": "along c"}}}, "structure": {"cell": {"a": 4.482, "c": 10.142}, "sites": [["La", "2g", 0, 0.5, 0.2434], ["Pd", "1a", 0, 0, 0], ["Pd", "1b", 0.5, 0.5, 0], ["Pd", "2g", 0, 0.5, 0.6391], ["Ga", "1c", 0.5, 0.5, 0.5], ["Ga", "2g", 0, 0.5, 0.8837], ["Sn", "1d", 0, 0, 0.5]], "relaxed_in": "r²SCAN", "starting_structure": "a calculated one from the Alexandria database"}, "ground_state": {"method": "r²SCAN", "program": "dft", "energy_above_hull_meV_per_atom": 9, "magnetic_order": "none"}, "notes_on_the_results": {"notes": ["By Löwdin's projections, Sn's valence shell holds 1.30 s and 2.76 p electrons, of which the p orbital along the axis of Vzz holds 1.02 electrons, and the two across it 0.87 each on average. These counts move charge from anions to cations, so they compare only between sites with like neighbours, and to about 0.03 electron. In our tests an imbalance of under 0.2 electron followed the gradient poorly. In a few test crystals an s electron was worth about +3.6 mm/s of shift, and a p electron −0.4."]}, "run_times": {"this_property": ["r²SCAN single point with electric field gradients, 2 runs (10 atoms): 20 s (968 k-points) and 34 s (1,960 k-points) on 16 vCPUs (AMD EPYC).", "r²SCAN single point (10 atoms, 432 k-points): 42 s on 4 vCPUs (AMD EPYC).", "Together these used 17 vCPU-minutes."]}}